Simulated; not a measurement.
{"formula": "La7Ru2Sn2", "space_group": "Imm2", "property": "Mössbauer parameters", "of": {"nucleus": "119Sn"}, "method": {"name": "r²SCAN", "program": "dft", "known_error": "In our tests its isomer shifts missed 27 measured ones by 0.12 mm/s on average, and its splittings were typically a quarter off, and too large for tin(II)."}, "notes": ["The parameters are for atoms at rest. Velocities are for the γ ray of 23.87 keV. The splitting has the sign of eQVzz, for the excited level's tabulated quadrupole moment Q of −132 mb (Stone, IAEA, INDC(NDS)-0833, 2021).", "The hyperfine field rests on the calculated magnetic order, leaves out its orbital and dipolar parts, and isn't given as a value. At Sb in Pd₂MnSb it was 15% too large (Phys. Rev. C 13, OSTI 7362589).", "The isomer shift is against CaSnO₃ or SnO₂, from the density at the nucleus by a straight line that is fitted to the measured shifts of 27 sites. How well it ranks similar crystals hasn't been tested.", "Spin–orbit coupling is left out, which can move the gradients at and beside Sn. In our tests it moved some heavy elements' by next to nothing, and Bi's in Bi₂Se₃ by over half.", "The gradients are those of the magnetic state, whose order, uneven filling of the orbitals or slight distortion can give a site a gradient or an asymmetry that the structure's symmetry forbids."], "caution": "The crystal's structure or ground state is in some doubt; see the notes after the results.", "structure": {"cell": {"a": 4.507, "b": 14.951, "c": 10.074}, "sites": [["La", "2a", 0, 0, 0], ["La", "4d", 0, 0.1012, 0.4045], ["La", "4d", 0, 0.3292, 0.6495], ["La", "4d", 0, 0.3796, 0.2144], ["Ru", "2a", 0, 0, 0.6634], ["Ru", "2b", 0, 0.5, 0.6986], ["Sn", "4d", 0, 0.2287, 0.937]], "relaxed_in": "r²SCAN", "starting_structure": "a calculated one from the Alexandria database"}, "values": {"sites": {"Sn": {"isomer_shift_mm_per_s": 1.91, "quadrupole_splitting_mm_per_s": 0.63, "Vzz_1e21_V_per_m2": -6.91, "asymmetry": 0.8, "Vzz_axis": "at 54° to its shortest bond (to La)", "contact_hyperfine_field_T": null}}}, "ground_state": {"method": "r²SCAN", "program": "dft", "energy_above_hull_meV_per_atom": 105, "magnetic_order": "ferromagnetic", "kind_of_order_is_decided_in_this_method": false}, "notes_on_the_results": {"notes": ["At Sn the calculation gives a contact hyperfine field of zero.", "By Löwdin's projections, Sn's valence shell holds 1.38 s and 3.14 p electrons, of which the p orbital along the axis of Vzz holds 1.07 electrons, and the two across it 1.03 each on average. These counts move charge from anions to cations, so they compare only between sites with like neighbours, and to about 0.03 electron. In our tests an imbalance of under 0.2 electron followed the gradient poorly. In a few test crystals an s electron was worth about +3.6 mm/s of shift, and a p electron −0.4.", "The remaining notes are on the crystal's structure and ground state.", "The magnetic order is undecided, since the lowest states are too close to rank with confidence. DFT often gives a metal weak moments that the real one lacks, so this one's may not be real."]}, "run_times": {"this_property": ["r²SCAN single point with electric field gradients, 2 runs (11 atoms, spin-polarised): 1.8 min (288 k-points) and 3.7 min (675 k-points) on 16 vCPUs (Intel Xeon).", "r²SCAN single point (11 atoms, 288 k-points, spin-polarised): 2.5 min on 16 vCPUs (Intel Xeon).", "Together these used 2.1 vCPU-hours."]}}